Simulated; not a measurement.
{"formula": "C20H14Co", "space_group": "P-1", "property": "band gap", "method": {"name": "HSE06, without phonons or spin–orbit coupling", "program": "dft", "known_error": "In our tests on 44 magnetic insulators of 3d metals, HSE06 missed the measured gap, mostly an edge of absorption, by 0.7 eV on average, and was usually too wide."}, "notes": ["Whether the gap is direct is judged in the zone of the magnetic cell, which is twice as large as the crystal's primitive cell and folds its bands.", "HSE06 can open a false gap in a magnetic chalcogenide, pnictide or intermetallic compound of V, Cr, Fe, Co or Ni that is really a metal, or make a real gap far too wide: in one of our tests three times the measured one.", "The remaining notes are on the crystal's structure and ground state.", "r²SCAN+rVV10 can choose the wrong magnetic order, or give one to a crystal that really has none."], "structure": {"cell": {"a": 7.649, "b": 9.5, "c": 9.763, "alpha": 74.69, "beta": 74.93, "gamma": 71.76}, "sites": [["Co", "2i", 0.0611, 0.3149, 0.2461], ["C", "2i", 0.0259, 0.7819, 0.3809], ["C", "2i", 0.062, 0.8157, 0.2249], ["C", "2i", 0.0888, 0.1239, 0.85], ["C", "2i", 0.1412, 0.4958, 0.8299], ["C", "2i", 0.1492, 0.5065, 0.6818], ["C", "2i", 0.1663, 0.1808, 0.5453], ["C", "2i", 0.1732, 0.654, 0.6071], ["C", "2i", 0.1775, 0.6301, 0.8465], ["C", "2i", 0.1848, 0.7112, 0.4499], ["C", "2i", 0.2058, 0.7242, 0.7091], ["C", "2i", 0.2288, 0.2057, 0.3864], ["C", "2i", 0.2423, 0.1047, 0.2939], ["C", "2i", 0.2484, 0.7876, 0.1456], ["C", "2i", 0.2705, 0.0921, 0.7763], ["C", "2i", 0.3078, 0.1195, 0.6246], ["C", "2i", 0.3053, 0.1736, 0.1503], ["C", "2i", 0.3065, 0.3275, 0.2988], ["C", "2i", 0.3418, 0.3129, 0.1534], ["C", "2i", 0.364, 0.6859, 0.3669], ["C", "2i", 0.3971, 0.7252, 0.2153], ["H", "2i", 0.0568, 0.1048, 0.9674], ["H", "2i", 0.1155, 0.4027, 0.9168], ["H", "2i", 0.1248, 0.4262, 0.6334], ["H", "2i", 0.1827, 0.6524, 0.948], ["H", "2i", 0.1991, 0.0009, 0.3293], ["H", "2i", 0.2306, 0.8349, 0.685], ["H", "2i", 0.2712, 0.8174, 0.0282], ["H", "2i", 0.3238, 0.1296, 0.0546], ["H", "2i", 0.3165, 0.4213, 0.3366], ["H", "2i", 0.3871, 0.045, 0.8328], ["H", "2i", 0.3911, 0.3915, 0.0601], ["H", "2i", 0.4523, 0.0939, 0.5671], ["H", "2i", 0.4825, 0.6325, 0.421], ["H", "2i", 0.4597, 0.2967, 0.8443]], "relaxed_in": "r²SCAN+rVV10", "starting_structure": "a measured one from the Crystallography Open Database"}, "values": {"band_gap_eV": 1.83, "gap_type": "direct", "least_direct_gap_eV": 1.83, "sizes_of_the_largest_moments_within_atomic_spheres_μB": {"Co": 0.87}}, "ground_state": {"method": "r²SCAN+rVV10", "program": "dft", "energy_above_hull_meV_per_atom": 202, "band_gap_eV": 0.71, "magnetic_order": "antiferromagnetic"}, "run_times": {"this_property": ["HSE06 single point with band energies (140 atoms, 4 k-points, bands at 9 k-points, spin-polarised): 4.0 min on 32 vCPUs (Intel Xeon)."]}}